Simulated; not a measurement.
{"material": "Sr₀.₅Pb₀.₅TiO₃/NaTaO₃ on KTaO₃(001)", "family": "junctions of perovskite oxides", "design": {"substrate": "KTaO3", "face": "001", "first": "Sr0.5Pb0.5TiO3", "second": "NaTaO3"}, "junction": "Sr₀.₅Pb₀.₅TiO₃/NaTaO₃ on KTaO₃(001)", "structure": "perovskite", "substrate": "KTaO₃", "face": "(001)", "method": {"program": "dft", "version": "0.2.0 for most permittivities and relaxations of superlattices", "settings": "PAW at 520 eV. Each layer is relaxed in r²SCAN as a strained bulk crystal. Its band edges are those of a dielectric-dependent hybrid, which is PBE0 with its share of exact exchange set once to the inverse of the layer's electronic permittivity in r²SCAN. r²SCAN adds the shifts from a finer k-mesh and from spin–orbit coupling. The potentials at the atoms of an r²SCAN superlattice line up the two layers, whose middles are held while the interfaces relax, and the barriers are the mean of its two interfaces'."}, "check_against_measurements": {"summary": "The barrier for holes was compared with five measured junctions (Schafranek et al., 2011; Treske et al., 2015; Baniecki et al., 2017; Kim et al., 2019; Hoffmann et al., 2026), which are too few for a verdict. Two of the five are photoemission values that their authors think 0.3 and 0.4 eV too small, and two more junctions were left out since laboratories disagree. Its mean error was 0.58 eV in a value, more than the measured values' mean size of 0.34 eV, and 0.43 eV in a change between two junctions, which beats predicting no change (0.73 eV) only through one of the five. Two barriers calculated as 1.1 eV were measured as 0.16 and 0.30 eV, and one calculated as −0.54 eV as 0.15 eV. HSE06, which hadn't been chosen beforehand, did better on the same five, with 0.37 eV in a value and 0.16 eV in a change. The barrier for electrons did worse than predicting no change, with a mean error of 1.2 eV on six junctions, whose values were derived from valence offsets and gaps, or from tunnelling fits that their authors call underestimates (Kim et al., 2017 and 2019; Cho et al., 2021). Alloys and the gaps are unchecked.", "properties": {"barrier for holes": {"bar": "missed, with too few cases, an error in a change of 0.43 eV, against a bar of 0.35 and 0.73 for predicting no change, and an error in a value of 0.58 eV, against a bar of 0.17", "least_change_taken_as_resolved": "0.75 eV"}}, "failed": {"barrier for electrons": "an error in a change of 0.83 eV, against a bar of 0.13 and 0.27 for predicting no change"}}, "warnings": "An alloy is one small ordered cell, the interfaces are undoped, and the atoms don't vibrate. Whether a layer could be grown, or would relax its strain, separate or take another structure, is untested. Each bulk layer keeps a centre of inversion, so a ferroelectric is calculated unpolarised. The superlattice's free planes can polarise. In five junctions with a titanate, barring their moves in the plane changed the r²SCAN line-up by up to 0.05 eV. Relaxed in the DFT code's r²SCAN, eleven alloys' lattice constants lay from 0.1% below to 0.8% above the interpolated ones, so an alloy's strains can be out by that much. Two B cations in equal amounts are in rock-salt order, whose gap may be far from a random alloy's. The layers share an AO plane at one interface and a BO₂ plane at the other, and the barriers are the mean of the two. Those planes leave no charge even where the cations' valences differ, so any electron gas is left out.", "definitions": "The barrier for electrons is the second layer's conduction edge less the first's, and that for holes is the first's valence edge less the second's. Of the four methods, the last is the result, and the only one that the check against measurements speaks of. The substrate only sets the lattice in the plane. Strain is positive under tension, against a lattice that in an alloy is interpolated linearly between calculated ones.", "barriers_from_the_first_layer_into_the_second_eV": {"r²SCAN": {"electrons": 0.374, "holes": 0.586}, "HSE06": {"electrons": 0.249, "holes": 0.842}, "dielectric-dependent hybrid": {"electrons": 0.469, "holes": 1.061}, "that hybrid with spin–orbit coupling": {"electrons": 0.371, "holes": 1.076}}, "calculated_alignment": "straddling (type I)", "layers": [{"material": "Sr₀.₅Pb₀.₅TiO₃", "is_an_ordered_model_of_an_alloy": true, "strains_along_the_cell_vectors_in_the_plane_percent": [1.79, 1.79], "principal_strains_in_the_plane_percent": [1.79, 1.79], "strain_along_the_growth_percent": -1.26, "mean_bonds_A": {"Ti–O": 1.979}, "mean_B_O_B_angles_degrees": {"in the plane": 173.8, "across the plane": 171.5}, "electronic_permittivity_r2scan": 6.56, "share_of_exact_exchange": 0.152, "orbitals_of_the_edges_r2scan": {"valence": {"O 2p": 0.749, "Pb 6s": 0.248}, "conduction": {"O 2p": 0.006, "Ti 3d": 0.993}}, "gap_eV": {"r²SCAN": 1.862, "HSE06": 2.687, "dielectric-dependent hybrid": 2.646, "that hybrid with spin–orbit coupling": 2.618}, "structure_before_relaxing_A": {"symbols": ["O", "O", "O", "O", "O", "O", "O", "O", "O", "O", "O", "O", "Ti", "Ti", "Ti", "Ti", "Sr", "Pb", "Sr", "Pb"], "cell": [[5.643, 0.0, 0.0], [0.0, 5.643, 0.0], [0.0, 0.0, 7.757182]], "positions": [[1.269675, 1.551825, -0.193939], [4.091175, 1.269675, 0.193939], [1.551825, 4.373325, -0.193939], [4.373325, 4.091175, 0.193939], [0.282136, 0.0, 1.939295], [2.539364, 2.8215, 1.939295], [1.269675, 1.551825, 4.07253], [4.091175, 1.269675, 3.684651], [1.551825, 4.373325, 4.07253], [4.373325, 4.091175, 3.684651], [-0.282136, 0.0, 5.817886], [3.103636, 2.8215, 5.817886], [0.0, 0.0, 0.0], [2.8215, 2.8215, 0.0], [0.0, 0.0, 3.878591], [2.8215, 2.8215, 3.878591], [2.8215, 0.0, 1.939295], [0.0, 2.8215, 1.939295], [2.8215, 0.0, 5.817886], [0.0, 2.8215, 5.817886]]}, "structure_after_relaxing_A": {"symbols": ["O", "O", "O", "O", "O", "O", "O", "O", "O", "O", "O", "O", "Ti", "Ti", "Ti", "Ti", "Sr", "Pb", "Sr", "Pb"], "cell": [[5.643, 0.0, 0.0], [0.0, 5.643, 0.0], [0.0, 0.0, 7.741387]], "positions": [[1.424603, 1.39687, 7.629526], [4.214669, 1.393126, 0.099387], [1.428331, 4.249874, 7.642], [4.218397, 4.24613, 0.111861], [0.151615, 0.008432, 1.935347], [2.684405, 2.812428, 1.935347], [1.424603, 1.39687, 3.982554], [4.214669, 1.393126, 3.771306], [1.428331, 4.249874, 3.97008], [4.218397, 4.24613, 3.758833], [5.491385, -0.008432, 5.80604], [2.958595, 2.830572, 5.80604], [0.0, 0.0, -0.0], [2.8215, 2.8215, 0.0], [0.0, 0.0, 3.870693], [2.8215, 2.8215, 3.870693], [2.808075, 0.000904, 1.935347], [-0.037243, 2.822831, 1.935347], [2.834925, -0.000904, 5.80604], [0.037243, 2.820169, 5.80604]]}}, {"material": "NaTaO₃", "is_an_ordered_model_of_an_alloy": false, "strains_along_the_cell_vectors_in_the_plane_percent": [2.79, 2.79], "principal_strains_in_the_plane_percent": [2.79, 2.79], "strain_along_the_growth_percent": -0.48, "mean_bonds_A": {"Ta–O": 1.997}, "mean_B_O_B_angles_degrees": {"in the plane": 165.2, "across the plane": 158.0}, "electronic_permittivity_r2scan": 4.77, "share_of_exact_exchange": 0.21, "orbitals_of_the_edges_r2scan": {"valence": {"O 2p": 0.999}, "conduction": {"O 2p": 0.023, "Ta 5d": 0.973}}, "gap_eV": {"r²SCAN": 2.822, "HSE06": 3.778, "dielectric-dependent hybrid": 4.176, "that hybrid with spin–orbit coupling": 4.064}, "structure_before_relaxing_A": {"symbols": ["O", "O", "O", "O", "O", "O", "O", "O", "O", "O", "O", "O", "Ta", "Ta", "Ta", "Ta", "Na", "Na", "Na", "Na"], "cell": [[5.643, 0.0, 0.0], [0.0, 5.643, 0.0], [0.0, 0.0, 7.637986]], "positions": [[1.269675, 1.551825, -0.190926], [4.091175, 1.269675, 0.190926], [1.551825, 4.373325, -0.190926], [4.373325, 4.091175, 0.190926], [0.282185, 0.0, 1.909496], [2.539315, 2.8215, 1.909496], [1.269675, 1.551825, 4.009919], [4.091175, 1.269675, 3.628067], [1.551825, 4.373325, 4.009919], [4.373325, 4.091175, 3.628067], [-0.282185, 0.0, 5.728489], [3.103685, 2.8215, 5.728489], [0.0, 0.0, 0.0], [2.8215, 2.8215, 0.0], [0.0, 0.0, 3.818993], [2.8215, 2.8215, 3.818993], [2.8215, 0.0, 1.909496], [0.0, 2.8215, 1.909496], [2.8215, 0.0, 5.728489], [0.0, 2.8215, 5.728489]]}, "structure_after_relaxing_A": {"symbols": ["O", "O", "O", "O", "O", "O", "O", "O", "O", "O", "O", "O", "Ta", "Ta", "Ta", "Ta", "Na", "Na", "Na", "Na"], "cell": [[5.643, 0.0, 0.0], [0.0, 5.643, 0.0], [0.0, 0.0, 7.727827]], "positions": [[1.411101, 1.410439, 7.46953], [4.232601, 1.411061, 0.258297], [1.410399, 4.231939, 7.46953], [4.231899, 4.232561, 0.258297], [0.375909, 0.000317, 1.931957], [2.445591, 2.821817, 1.931957], [1.411101, 1.410439, 4.122211], [4.232601, 1.411061, 3.605616], [1.410399, 4.231939, 4.122211], [4.231899, 4.232561, 3.605616], [5.267091, -0.000317, 5.795871], [3.197409, 2.821183, 5.795871], [0.0, 0.0, -0.0], [2.8215, 2.8215, -0.0], [-0.0, 0.0, 3.863914], [2.8215, 2.8215, 3.863914], [2.860302, 0.000919, 1.931957], [-0.038802, 2.822419, 1.931957], [2.782698, -0.000919, 5.795871], [0.038802, 2.820581, 5.795871]]}}], "superlattice": {"thicknesses_A": {"NaTaO₃": 21.3, "Sr₀.₅Pb₀.₅TiO₃": 25.2}, "atoms_held": [1, 3, 6, 8, 11, 14, 17, 20, 23, 26, 29, 31, 34, 36, 39, 42, 45, 48, 51, 53, 56, 59, 63, 66, 70, 73, 76, 79, 82, 85, 89, 92, 95, 98, 102, 105, 108, 111, 115, 118], "structure_before_relaxing_A": {"symbols": ["O", "O", "O", "O", "O", "O", "O", "O", "O", "O", "O", "O", "O", "O", "O", "O", "O", "O", "O", "O", "O", "O", "O", "O", "O", "O", "O", "O", "O", "O", "O", "O", "O", "Ta", "Ta", "Ta", "Ta", "Ta", "Ta", "Ta", "Ta", "Ta", "Ta", "Ta", "Na", "Na", "Na", "Na", "Na", "Na", "Na", "Na", "Na", "Na", "Na", "O", "O", "O", "O", "O", "O", "O", "O", "O", "O", "O", "O", "O", "O", "O", "O", "O", "O", "O", "O", "O", "O", "O", "O", "O", "O", "O", "O", "O", "O", "O", "O", "O", "O", "O", "O", "O", "O", "O", "Ti", "Ti", "Ti", "Ti", "Ti", "Ti", "Ti", "Ti", "Ti", "Ti", "Ti", "Ti", "Ti", "Sr", "Sr", "Sr", "Pb", "Pb", "Pb", "Sr", "Sr", "Sr", "Sr", "Pb", "Pb", "Pb"], "cell": [[5.643, 0.0, 0.0], [0.0, 5.643, 0.0], [0.0, 0.0, 46.411032]], "positions": [[1.411101, 1.410439, 46.152735], [1.411101, 1.410439, 7.46953], [1.411101, 1.410439, 15.197357], [4.232601, 1.411061, 7.986124], [4.232601, 1.411061, 15.713951], [1.410399, 4.231939, 46.152735], [1.410399, 4.231939, 7.46953], [1.410399, 4.231939, 15.197357], [4.231899, 4.232561, 7.986124], [4.231899, 4.232561, 15.713951], [0.375909, 0.000317, 1.931957], [0.375909, 0.000317, 9.659784], [0.375909, 0.000317, 17.387611], [2.445591, 2.821817, 1.931957], [2.445591, 2.821817, 9.659784], [2.445591, 2.821817, 17.387611], [1.411101, 1.410439, 4.122211], [1.411101, 1.410439, 11.850038], [1.411101, 1.410439, 19.577865], [4.232601, 1.411061, 3.605616], [4.232601, 1.411061, 11.333443], [4.232601, 1.411061, 19.06127], [1.410399, 4.231939, 4.122211], [1.410399, 4.231939, 11.850038], [1.410399, 4.231939, 19.577865], [4.231899, 4.232561, 3.605616], [4.231899, 4.232561, 11.333443], [4.231899, 4.232561, 19.06127], [5.267091, 5.642683, 5.795871], [5.267091, 5.642683, 13.523698], [3.197409, 2.821183, 5.795871], [3.197409, 2.821183, 13.523698], [3.197409, 2.821183, 21.251525], [-0.0, -0.0, -0.0], [-0.0, -0.0, 7.727827], [-0.0, -0.0, 15.455654], [2.8215, 2.8215, 7.727827], [2.8215, 2.8215, 15.455654], [-0.0, -0.0, 3.863914], [-0.0, -0.0, 11.591741], [-0.0, -0.0, 19.319568], [2.8215, 2.8215, 3.863914], [2.8215, 2.8215, 11.591741], [2.8215, 2.8215, 19.319568], [2.860302, 0.000919, 1.931957], [2.860302, 0.000919, 9.659784], [2.860302, 0.000919, 17.387611], [5.604198, 2.822419, 1.931957], [5.604198, 2.822419, 9.659784], [5.604198, 2.822419, 17.387611], [2.782698, 5.642081, 5.795871], [2.782698, 5.642081, 13.523698], [0.038802, 2.820581, 5.795871], [0.038802, 2.820581, 13.523698], [0.038802, 2.820581, 21.251525], [1.424603, 1.39687, 23.07501], [1.424603, 1.39687, 30.816397], [1.424603, 1.39687, 38.557784], [4.214669, 1.393126, 23.286258], [4.214669, 1.393126, 31.027645], [4.214669, 1.393126, 38.769032], [4.214669, 1.393126, 0.099387], [1.428331, 4.249874, 23.087484], [1.428331, 4.249874, 30.828871], [1.428331, 4.249874, 38.570258], [4.218397, 4.24613, 23.298732], [4.218397, 4.24613, 31.040119], [4.218397, 4.24613, 38.781506], [4.218397, 4.24613, 0.111861], [0.151615, 0.008432, 25.122218], [0.151615, 0.008432, 32.863605], [0.151615, 0.008432, 40.604992], [2.684405, 2.812428, 25.122218], [2.684405, 2.812428, 32.863605], [2.684405, 2.812428, 40.604992], [1.424603, 1.39687, 27.169425], [1.424603, 1.39687, 34.910812], [1.424603, 1.39687, 42.652199], [4.214669, 1.393126, 26.958177], [4.214669, 1.393126, 34.699564], [4.214669, 1.393126, 42.440951], [1.428331, 4.249874, 27.156951], [1.428331, 4.249874, 34.898338], [1.428331, 4.249874, 42.639725], [4.218397, 4.24613, 26.945704], [4.218397, 4.24613, 34.687091], [4.218397, 4.24613, 42.428478], [5.491385, 5.634568, 21.251524], [5.491385, 5.634568, 28.992911], [5.491385, 5.634568, 36.734298], [5.491385, 5.634568, 44.475685], [2.958595, 2.830572, 28.992911], [2.958595, 2.830572, 36.734298], [2.958595, 2.830572, 44.475685], [-0.0, -0.0, 23.186871], [-0.0, -0.0, 30.928258], [-0.0, -0.0, 38.669645], [2.8215, 2.8215, 23.186871], [2.8215, 2.8215, 30.928258], [2.8215, 2.8215, 38.669645], [2.8215, 2.8215, 0.0], [-0.0, -0.0, 27.057564], [-0.0, -0.0, 34.798951], [-0.0, -0.0, 42.540338], [2.8215, 2.8215, 27.057564], [2.8215, 2.8215, 34.798951], [2.8215, 2.8215, 42.540338], [2.808075, 0.000904, 25.122218], [2.808075, 0.000904, 32.863605], [2.808075, 0.000904, 40.604992], [5.605757, 2.822831, 25.122218], [5.605757, 2.822831, 32.863605], [5.605757, 2.822831, 40.604992], [2.834925, 5.642096, 21.251524], [2.834925, 5.642096, 28.992911], [2.834925, 5.642096, 36.734298], [2.834925, 5.642096, 44.475685], [0.037243, 2.820169, 28.992911], [0.037243, 2.820169, 36.734298], [0.037243, 2.820169, 44.475685]]}, "structure_after_relaxing_A": {"symbols": ["O", "O", "O", "O", "O", "O", "O", "O", "O", "O", "O", "O", "O", "O", "O", "O", "O", "O", "O", "O", "O", "O", "O", "O", "O", "O", "O", "O", "O", "O", "O", "O", "O", "Ta", "Ta", "Ta", "Ta", "Ta", "Ta", "Ta", "Ta", "Ta", "Ta", "Ta", "Na", "Na", "Na", "Na", "Na", "Na", "Na", "Na", "Na", "Na", "Na", "O", "O", "O", "O", "O", "O", "O", "O", "O", "O", "O", "O", "O", "O", "O", "O", "O", "O", "O", "O", "O", "O", "O", "O", "O", "O", "O", "O", "O", "O", "O", "O", "O", "O", "O", "O", "O", "O", "O", "Ti", "Ti", "Ti", "Ti", "Ti", "Ti", "Ti", "Ti", "Ti", "Ti", "Ti", "Ti", "Ti", "Sr", "Sr", "Sr", "Pb", "Pb", "Pb", "Sr", "Sr", "Sr", "Sr", "Pb", "Pb", "Pb"], "cell": [[5.643, 0.0, 0.0], [0.0, 5.643, 0.0], [0.0, 0.0, 46.411032]], "positions": [[1.460675, 1.418273, 46.197329], [1.411101, 1.410439, 7.46953], [1.313739, 1.526261, 15.190059], [4.232601, 1.411061, 7.986124], [4.110621, 1.307156, 15.701113], [1.38498, 4.258613, 46.247459], [1.410399, 4.231939, 7.46953], [1.50936, 4.349489, 15.206565], [4.231899, 4.232561, 7.986124], [4.356247, 4.130283, 15.711299], [0.335295, 0.127383, 1.961332], [0.375909, 0.000317, 9.659784], [0.348194, 0.123906, 17.373896], [2.50505, 2.871415, 1.936057], [2.445591, 2.821817, 9.659784], [2.475614, 2.905393, 17.374746], [1.307099, 1.515858, 4.132778], [1.411101, 1.410439, 11.850038], [1.327882, 1.522033, 19.550499], [4.106593, 1.28583, 3.638167], [4.232601, 1.411061, 11.333443], [4.113021, 1.312881, 19.11432], [1.507478, 4.339882, 4.09821], [1.410399, 4.231939, 11.850038], [1.534718, 4.373686, 19.494175], [4.359977, 4.115556, 3.613537], [4.231899, 4.232561, 11.333443], [4.331158, 4.168442, 19.08717], [5.263031, 5.649489, 5.801633], [5.267091, 5.642683, 13.523698], [3.189132, 2.846829, 5.796761], [3.197409, 2.821183, 13.523698], [3.090221, 2.880042, 21.232111], [0.002107, -0.105936, 0.068207], [0.0, 0.0, 7.727827], [0.003153, -0.119434, 15.451092], [2.8215, 2.8215, 7.727827], [2.810574, 2.698163, 15.451767], [-0.003256, -0.138889, 3.888808], [0.0, 0.0, 11.591741], [0.007168, -0.097552, 19.30732], [2.805859, 2.674159, 3.852227], [2.8215, 2.8215, 11.591741], [2.802329, 2.726145, 19.322216], [2.81031, -0.253781, 1.968548], [2.860302, 0.000919, 9.659784], [2.838383, -0.215013, 17.348816], [5.634586, 2.607883, 1.962168], [5.604198, 2.822419, 9.659784], [5.610938, 2.610876, 17.365358], [2.79857, 5.564604, 5.816328], [2.782698, 5.642081, 13.523698], [0.010628, 2.749593, 5.824054], [0.038802, 2.820581, 13.523698], [-0.042097, 2.606287, 21.457623], [1.457634, 1.434965, 23.044046], [1.424603, 1.39687, 30.816397], [1.399815, 1.481894, 38.56437], [4.193824, 1.43848, 23.32017], [4.214669, 1.393126, 31.027645], [4.1734, 1.416388, 38.783069], [4.255433, 1.493805, 0.150066], [1.4011, 4.283963, 23.053171], [1.428331, 4.249874, 30.828871], [1.43833, 4.333889, 38.569942], [4.205337, 4.315271, 23.304275], [4.218397, 4.24613, 31.040119], [4.237588, 4.283613, 38.770904], [4.18961, 4.330615, 0.17967], [0.171432, 0.109985, 25.116467], [0.151615, 0.008432, 32.863605], [0.159963, 0.123135, 40.614276], [2.669213, 2.877661, 25.115787], [2.684405, 2.812428, 32.863605], [2.663189, 2.87726, 40.610257], [1.432157, 1.455371, 27.171104], [1.424603, 1.39687, 34.910812], [1.434212, 1.463052, 42.67777], [4.195368, 1.443845, 26.930487], [4.214669, 1.393126, 34.699564], [4.201372, 1.453005, 42.423131], [1.431795, 4.313136, 27.165149], [1.428331, 4.249874, 34.898338], [1.414889, 4.32211, 42.653769], [4.220034, 4.303827, 26.969293], [4.218397, 4.24613, 34.687091], [4.210675, 4.318736, 42.43917], [5.412466, 5.689207, 21.23363], [5.487719, 5.73236, 28.988524], [5.491385, 5.634568, 36.734298], [5.437222, 5.760986, 44.482647], [2.964949, 2.842411, 28.995598], [2.958595, 2.830572, 36.734298], [2.998494, 2.889207, 44.488615], [-0.012678, -0.188026, 23.18709], [0.0, 0.0, 30.928258], [-0.001666, -0.140675, 38.658403], [2.80448, 2.684277, 23.20129], [2.8215, 2.8215, 30.928258], [2.830265, 2.714622, 38.690331], [2.824126, 2.687076, 0.063702], [-0.000652, -0.172286, 27.058053], [0.0, 0.0, 34.798951], [-0.007601, -0.162691, 42.526478], [2.81641, 2.702839, 27.054221], [2.8215, 2.8215, 34.798951], [2.839831, 2.709893, 42.576503], [2.797792, -0.115189, 25.133182], [2.808075, 0.000904, 32.863605], [2.805509, -0.107794, 40.607408], [5.61123, 2.557405, 25.089632], [5.605757, 2.822831, 32.863605], [5.66784, 2.582076, 40.600107], [2.83591, 5.573967, 21.367969], [2.836132, 5.57637, 29.004127], [2.834925, 5.642096, 36.734298], [2.83423, 5.534476, 44.482239], [0.019161, 2.655716, 28.999328], [0.037243, 2.820169, 36.734298], [0.033765, 2.626322, 44.465715]]}}, "run_times": ["r²SCAN relaxation of a strained layer in the DFT code, 4 runs (20 atoms): 23 to 43 s each on 16 vCPUs (AMD EPYC).", "r²SCAN bands and permittivity of a strained layer in the DFT code, 2 runs (20 atoms): 69 to 108 s each on 16 vCPUs (Intel Xeon).", "r²SCAN, HSE06, dielectric-dependent hybrid and spin–orbit levels of a strained layer in the DFT code, 2 runs (20 atoms): 118 to 169 s each on 16 vCPUs (AMD EPYC, Intel Xeon).", "r²SCAN relaxation of the superlattice (120 atoms): 557 s on 16 vCPUs (AMD EPYC)."]}